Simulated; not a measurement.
{"formula": "PdCd2Ga", "space_group": "P6_3/mmc", "property": "Bader charges", "method": {"name": "r²SCAN, with Bader's analysis of the density", "program": "our DFT code", "known_error": "In our tests on over 100 crystals, our DFT code's and VASP's mean charges of an element differed by 0.01 e in the median, and by about 0.3 e at most, in perchlorates, where our DFT code's match a calculation with all the electrons."}, "notes": ["A Bader charge is not an oxidation state: in a salt it's usually smaller, and in an alloy it also counts how the atoms share the space.", "Our own script averages the atoms' charges, and gives any maximum of the density on a bond between two like atoms of a non-metal or metalloid to those atoms.", "Electrons between the atoms, as in an electride, count as an atom's unless the density has a maximum there."], "structure": {"cell": {"a": 4.401, "c": 8.81}, "sites": [["Pd", "2c", "1/3", "2/3", 0.25], ["Cd", "4f", "1/3", "2/3", 0.5777], ["Ga", "2b", 0, 0, 0.25]], "relaxed_in": "r²SCAN", "starting_structure": "a calculated one from the Alexandria database"}, "values": {"mean_charges_e": {"Pd": -0.78, "Cd": 0.26, "Ga": 0.26}, "mean_basin_volumes_Å3": {"Pd": 19.4, "Cd": 18.9, "Ga": 16.7}}, "ground_state": {"method": "r²SCAN", "program": "our DFT code", "energy_above_hull_meV_per_atom": 2, "magnetic_order": "none"}, "run_times": {"this_property": ["Our DFT code, r²SCAN single point with Bader charges (8 atoms, 726 k-points): 21 s on 4 vCPUs (Intel Xeon)."]}}